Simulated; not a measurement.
{"formula": "EuF2", "space_group": "Fm-3m", "property": "the elastic constants, and the bulk, shear and Young's moduli", "method": {"name": "small strains, starting from the crystal as relaxed in PBE", "program": "our DFT code", "run_in": "PBE", "as_run": ["Our DFT code strained the relaxed crystal, in PBE."], "in_general": "The cell is strained slightly along each independent direction, its atoms are relaxed, and the elastic constants are read from the stresses, in the ground state's own method and magnetic order. The moduli are Hill's means for a dense polycrystal at 0 K. They say how a perfect crystal gives at first, and nothing of when it yields or breaks. Our DFT code, VASP or ABINIT gives the forces and stresses, and our own scripts fit the constants to them. Outside our DFT code they also relax the atoms, and they correct VASP's stress for its cutoff.", "caveats": ["The ground state's runs didn't search the filling of the open d or f shell, so a state of lower energy, perhaps with a gap, may have been missed."]}, "notes": ["Our DFT code strained the relaxed crystal, in PBE."], "structure": {"cell": {"a": 5.878}, "sites": [["Eu", "4a", 0, 0, 0], ["F", "8c", 0.25, 0.25, 0.25]], "relaxed_in": "PBE", "starting_structure": "a measured one from the Crystallography Open Database"}, "values": {"bulk_modulus_in_GPa": 66, "shear_modulus_in_GPa": 29, "Young's_modulus_in_GPa": 76}, "notes_on_the_results": {"notes": ["Elastic constants in GPa (atoms relaxed under strains of about 2%): C₁₁ = 111, C₁₂ = 43.1, C₄₄ = 26.4.", "A polycrystal, by Hill's mean: bulk modulus 65.6 GPa, shear modulus 29.1 GPa, Young's modulus 76.1 GPa, Poisson's ratio 0.31."]}, "run_times": {"this_calculation": ["Our DFT code, PBE relaxation in a fixed cell for the elastic constants, 2 runs (3 atoms, 18×18×18 k-mesh, spin-polarised, 3 steps): 19 to 54 s each on 16 vCPUs (AMD EPYC).", "Our DFT code, PBE relaxation in a fixed cell for the elastic constants (3 atoms, 18×18×18 k-mesh, spin-polarised, 1 step): 14 s on 4 vCPUs (AMD EPYC).", "Together these used 20 vCPU-minutes."]}}